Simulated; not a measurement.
{"formula": "Sc2GaTe", "space_group": "Cmcm", "property": "plasma frequency and Fermi velocity", "method": {"name": "r²SCAN", "program": "The DFT code and BoltzTraP2 26.3.1", "known_error": "In our tests on 28 metals, its plasma frequencies missed the measured ones by 13% in the median and were mostly too high, most of all in the magnets Fe and FeSn, at 1.7 and 2.6 times the measured."}, "notes": ["BoltzTraP2 interpolated the bands from 212 irreducible k-points. The sums over the Fermi surface are at 300 K, without spin–orbit coupling. The plasma frequency is Drude's, unscreened. All electrons are taken to have one mean free path λ, which isn't calculated. Correlations that make electrons heavier are left out."], "structure": {"cell": {"a": 4.094, "b": 22.299, "c": 3.96}, "sites": [["Sc", "4c", 0, 0.0596, 0.25], ["Sc", "4c", 0, 0.338, 0.25], ["Ga", "4c", 0, 0.4616, 0.25], ["Te", "4c", 0, 0.1918, 0.25]], "relaxed_in": "r²SCAN", "starting_structure": "a calculated one from the Alexandria database"}, "values": {"plasma_frequency_eV": 2.57, "rms_fermi_velocity_1e5_m_per_s": 2.91, "resistivity_times_mean_free_path_1e-16_ohm_m2": 23.3, "lowest_plasma_frequency_eV": 1.72, "highest_plasma_frequency_eV": 3.41, "resistivity_times_mean_free_path_along_best_axis_1e-16_ohm_m2": 13.6, "resistivity_times_mean_free_path_along_worst_axis_1e-16_ohm_m2": 48.5}, "ground_state": {"method": "r²SCAN", "program": "dft", "energy_above_hull_meV_per_atom": 3, "magnetic_order": "none"}, "notes_on_the_results": {"notes": ["The plasma frequency is 3.41 eV along c, 2.27 along a and 1.72 along b, with a root mean square of 2.57. On their own k-mesh, these sums have 0.67 states per eV and atom at the Fermi level.", "The resistivity times λ is 13.6 × 10⁻¹⁶ Ω m² along c, 28.9 along a and 48.5 along b, with a harmonic mean of 23.3."]}, "run_times": {"this_property": ["r²SCAN single point with band energies (8 atoms, 240 k-points, bands at 96 k-points): 30 s on 4 vCPUs (AMD EPYC).", "r²SCAN single point with band energies, 2 runs (8 atoms, 240 k-points): 12 s (bands at 212 k-points) and 13 s (bands at 320 k-points) on 16 vCPUs (AMD EPYC).", "BoltzTraP2, band interpolation and Boltzmann transport, 2 runs (8 atoms, 6 bands): 3 s (96 irreducible k-points) and 3 s (212 irreducible k-points) on 4 vCPUs (AMD EPYC).", "Together these used 9.1 vCPU-minutes."]}}